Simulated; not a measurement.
{"formula": "NaBiO3", "space_group": "R-3", "property": "the band gap in LAK, TASK, mTASK or HLE17, semilocal stand-ins for a hybrid", "method": {"name": "a meta-GGA made for gaps, starting from the crystal as relaxed in r²SCAN", "program": "VASP 6.6.1", "settings": {"functional": "HLE17"}, "run_in": "HLE17", "in_general": "Each meta-GGA is self-consistent on the ground state's structure and magnetic order, without spin–orbit coupling. In our tests against measured gaps, mean errors for s–p semiconductors and wide-gap insulators were: TASK +0.1 and −0.5 eV, mTASK +0.4 and +0.5, LAK −0.2 and −2.4, HLE17 −0.3 and −1.7, and r²SCAN −0.6 and −2.5. All were low for oxides with empty d shells, and TASK averaged −0.7 in oxides and fluorides. VASP gives the levels, and our own scripts find the band edges. Any check in GPAW calls Libxc through a wrapper of our own for LAK and HLE17, and makes some of its PAW files afresh.", "caveats": ["HLE17's authors scaled its exchange and correlation empirically, partly to match semiconductors' measured band gaps, and this crystal may have been among those used."]}, "structure": {"cell": {"a": 5.586, "c": 15.893}, "sites": [["Na", "6c", 0, 0, 0.1388], ["Bi", "6c", 0, 0, 0.3433], ["O", "18f", 0.0169, 0.3869, 0.9254]], "relaxed_in": "r²SCAN", "starting_structure": "a measured one from the Crystallography Open Database"}, "values": {"band_gap_in_HLE17_in_eV": 1.68, "excess_of_the_least_direct_gap_over_the_band_gap_in_HLE17_in_eV": 0.12}, "notes_on_the_results": {"notes": ["Band gap in HLE17, by VASP, on the structure that r²SCAN gave: 1.68 eV, indirect, from a point near k = (0.55, −0.36, 0.37) to Γ. The least direct gap is 1.80 eV, at Γ. Here k is in the reciprocal axes of the conventional cell.", "Band gap in r²SCAN itself, by our DFT code in the ground state: 1.72 eV, indirect, from a point near k = (0.55, −0.37, 0.37) to Γ."]}, "run_times": {"this_calculation": ["VASP, HLE17 ground state and band-edge search (10 atoms, 4×4×4 k-mesh): 2.9 min on 16 vCPUs (Intel Xeon)."]}}